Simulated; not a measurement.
{"formula": "ScCo6Ga6", "space_group": "Immm", "property": "altermagnetism and spin splitting", "method": {"name": "r²SCAN", "program": "dft", "known_error": "Its classing of a given order agreed with a second analysis for all 137 antiferromagnets in our tests, so it is as sure as the calculated order and structure."}, "notes": ["The remaining notes are on the crystal's structure and ground state.", "r²SCAN can give a metal moments that are too large, or that the real one lacks, and can choose the wrong order."], "structure": {"cell": {"a": 4.924, "b": 8.344, "c": 8.456}, "sites": [["Sc", "2a", 0, 0, 0], ["Co", "4h", 0, 0.2604, 0.5], ["Co", "8k", 0.25, 0.25, 0.25], ["Ga", "4g", 0, 0.3403, 0], ["Ga", "4i", 0, 0, 0.3432], ["Ga", "4j", 0.5, 0, 0.1833]], "relaxed_in": "r²SCAN", "starting_structure": "a calculated one from the Alexandria database"}, "values": {"is_altermagnet": false, "largest_spin_moment_within_a_sphere_μB": 1.7, "best_other_order_less_best_altermagnet_meV_per_magnetic_atom": -87}, "ground_state": {"method": "r²SCAN", "program": "dft", "energy_above_hull_meV_per_atom": 0, "magnetic_order": "antiferromagnetic"}, "notes_on_the_results": {"notes": ["In the calculated order, spins are parallel out to 2.46 Å, and opposed in all of the Co1–Co1 pairs at 4.00 Å and in all of the Co2–Co2 pairs at 4.17 Å. An element's sites are numbered as they come in the structure. The real crystal's pattern can be another.", "It isn't an altermagnet, since a translation takes one spin's atoms to the other's, which makes the two spins' bands the same at every k-point. Of the orders that were searched, the best altermagnet lies 87 meV per Co higher. That compares the best order of each sort on the structure and k-points of the search's rougher runs, and so leaves out what each gains by relaxing."]}}